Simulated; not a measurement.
{"formula": "Pt12Si5", "space_group": "I4/m", "property": "pair of antisites", "of": {"defect": "Pt and Si on each other's sites", "charge": 0}, "method": {"name": "r²SCAN supercell, relaxed in a fixed cell", "program": "dft", "known_error": "It wasn't checked against measurement; in seven tests a larger cell changed it by up to 0.34 eV, and may change it by more where the two atoms aren't neighbours or leave their sites."}, "notes": ["An element's sites are numbered in the order in which the structure lists them.", "The values leave out spin–orbit coupling.", "The remaining notes are on the crystal's structure and ground state.", "A real form can lie above another if it is made at high pressure or temperature. DFT can also misrank two forms, as r²SCAN puts rutile above anatase, and hcp Co above bcc."], "caution": "The crystal's structure or ground state is in some doubt; see the notes after the results.", "values": {"energy_to_exchange_two_nearby_atoms_eV": null}, "structure": {"cell": {"a": 9.53, "c": 5.527}, "sites": [["Pt", "8h", 0.0552, 0.3674, 0], ["Pt", "16i", 0.1217, 0.8255, 0.2499], ["Si", "2a", 0, 0, 0], ["Si", "8h", 0.1967, 0.5768, 0]], "relaxed_in": "r²SCAN", "starting_structure": "a calculated one from the Materials Project"}, "ground_state": {"method": "r²SCAN", "program": "dft", "energy_above_hull_meV_per_atom": 122, "magnetic_order": "none"}, "notes_on_the_results": {"notes": ["Its energy isn't settled. The crystal itself has a lower form, into which the defect lets it relax. With both atoms back on their own sites, the supercell of 51 atoms relaxes to 18 meV per atom under the crystal, or 0.92 eV in all. There Pt has moved furthest, by 0.55 Å, and to within 0.1 Å the space group is P-1. In a supercell of 51 atoms that repeats every 9.5 Å, the calculation gave 1.83 eV for the exchange of Pt2–Si2 (2.40 Å). The swap is set against the supercell relaxed without it, which lies 0.92 eV under the undistorted crystal. A lone swap's energy in this crystal may be very different, so nothing here counts as a value. A learned potential (PET-OMat) finds the crystal itself ready to distort, as DFT does, so DFT started from the undistorted crystal. Other minima weren't looked for, and one may be lower.", "The remaining notes are on the crystal's structure and ground state.", "Another structure of this formula, one from the Materials Project in space group P4/n, lies 30 meV per atom below the crystal."]}, "run_times": {"this_property": ["The learned potential PET-OMat, relaxations of a supercell with an antisite pair (51 atoms, 6 defect positions): 46 s on 16 vCPUs (AMD EPYC).", "r²SCAN relaxation in a fixed cell, 7 runs (51 atoms, 3×3×3 k-mesh): from 80 s (8 steps) to 3.7 min (9 steps) on 16 vCPUs (AMD EPYC), summing to 18 min.", "r²SCAN single point, 15 runs: from 71 s (51 atoms, 3×3×3 k-mesh, spin-polarised) to 5.5 min (51 atoms, 200 k-points) on 16 vCPUs (AMD EPYC), summing to 33 min.", "r²SCAN single point (17 atoms, 81 k-points): 10 s on 4 vCPUs (AMD EPYC).", "Together these used 14 vCPU-hours.", "Its runs, timed or not, include those on the perfect crystal."]}}